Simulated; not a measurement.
{"formula": "Ba2Pd2Pt", "space_group": "Immm", "property": "relaxed structure and formation energy", "method": {"name": "r²SCAN", "program": "our DFT code", "known_error": "On alloys and other crystals with few anions or none in our tests, it missed measured formation enthalpies by 0.05 eV per atom and volumes by 1.5% on average. Its competing phases and elements may have used any of our builds. Put on one zero, their energies agreed within 0.13 meV per atom in nine of ten, but about one magnetic run in fifty ended in another state."}, "notes": ["A learned potential took the relaxation's first steps, and DFT finished it. No distortion of lower symmetry was looked for, except any that an order of spins or orbitals brings, so the crystal may be unstable against one.", "The values with spin–orbit coupling rest on a further run, with no atom moved. All the others leave it out. In our tests on six compounds, our DFT code and VASP differed by 0.01 eV per atom on average in the coupling's effect on the formation energy.", "The hull is built from a list of measured and predicted phases of these elements, in the same method. Most of those were relaxed by a learned potential and then loosely by DFT, which in a few left the potential's cell as it was.", "In our tests the cohesive energies of 22 transition metals missed by 0.4 eV per atom on average, and a compound carries its elements' errors in proportion.", "The states at the Fermi level are averaged over about 0.1 eV.", "The formation energy is relative to bcc Ba, fcc Pd (ferromagnetic in r²SCAN, unlike the real metal; the moments lower that metal by about 10 meV per Pd atom) and fcc Pt.", "Our list of phases has no other structure of this formula, so none was compared."], "values": {"formation_energy_eV_per_atom": -0.678, "energy_above_hull_meV_per_atom": 68, "cohesive_energy_eV_per_atom": 4.27, "band_gap_eV": 0.0, "states_at_fermi_level_per_eV_per_atom": 0.23, "unenhanced_sommerfeld_coefficient_mJ_per_K2_per_mol_of_atoms": 0.54, "density_g_per_cm3": 8.98, "volume_Å3_per_atom": 25.23, "magnetic_order": "none", "formation_energy_with_spin_orbit_eV_per_atom": -0.658, "band_gap_with_spin_orbit_eV": 0.0, "states_at_fermi_level_with_spin_orbit_per_eV_per_atom": 0.21, "dimensions_of_bonding": 3, "is_polar": false, "nearest_neighbours_Å": {"Pd–Pt": 2.78, "Ba–Pd": 3.18}, "neighbours": {"Ba": "6 Pd (2 at 3.18 and 4 at 3.33 Å), 4 Pt (2 at 3.35 and 2 at 3.74 Å) and 5 Ba (1 at 3.67 and 4 at 3.83 Å)", "Pd": "2 Pt at 2.78 Å, 2 Pd at 2.79 and 2.81 Å and 6 Ba (2 at 3.18 and 4 at 3.33 Å)", "Pt": "4 Pd at 2.78 Å and 8 Ba (4 at 3.35 and 4 at 3.74 Å) [icosahedron]"}, "lowest_mixture_of_other_formulas": [{"formula": "BaPd2", "space_group": "Fd-3m", "share_of_atoms": 0.6, "formation_energy_eV_per_atom": -0.648, "structure_is_from": "the Materials Project"}, {"formula": "BaPt", "space_group": "P6_3/mmc", "share_of_atoms": 0.4, "formation_energy_eV_per_atom": -0.893, "structure_is_from": "the Materials Project"}], "energy_above_that_mixture_meV_per_atom": 68}, "structure": {"cell": {"a": 4.8, "b": 5.597, "c": 9.392}, "sites": [["Ba", "4i", 0, 0, 0.3047], ["Pd", "4g", 0, 0.2491, 0], ["Pt", "2b", 0, 0.5, 0.5]], "relaxed_in": "r²SCAN", "before_relaxation": {"source": "a calculated one from the Alexandria database", "space_group": "Immm", "cell": {"a": 4.824, "b": 5.661, "c": 9.58}, "sites": [["Ba", "4i", 0, 0, 0.3055], ["Pd", "4g", 0, 0.2489, 0], ["Pt", "2b", 0, 0.5, 0.5]]}}, "notes_on_the_results": {"notes": ["No lower state came from starting with parallel or opposed spins.", "It has no gap, as the valence and conduction bands overlap, by at least 0.61 eV.", "With spin–orbit coupling it has no gap, as the valence and conduction bands overlap by at least 0.44 eV. Without it there is none, as they overlap by at least 0.61 eV. The two overlaps come from different k-points, so a change in them needn't all be the coupling's."]}, "run_times": {"relaxation_and_ground_state": ["The learned potential PET-MAD, first guess at the structure, which DFT may not use (5 atoms): 12 s on 4 vCPUs (AMD EPYC).", "Our DFT code, r²SCAN single point, 7 runs: from 8 s (5 atoms, 256 k-points, light settings) to 20 s (10 atoms, 128 k-points, spin-polarised, light settings) on 4 vCPUs (AMD EPYC), summing to 90 s.", "Our DFT code, r²SCAN single point, 3 runs (10 atoms, 128 k-points, spin-polarised, light settings): 7 to 9 s each on 16 vCPUs (AMD EPYC), summing to 25 s.", "Our DFT code, r²SCAN relaxation (5 atoms, 300 k-points, 5 steps): 14 s on 4 vCPUs (AMD EPYC).", "Our DFT code, r²SCAN single point with band energies, 2 runs (5 atoms, 384 k-points): 13 s (bands at 963 k-points) and 15 s (bands at 322 k-points) on 16 vCPUs (AMD EPYC).", "Our DFT code, r²SCAN single point with band energies, 2 runs (5 atoms, 384 k-points): 15 s (bands at 25 k-points) and 15 s (bands at 38 k-points) on 4 vCPUs (AMD EPYC).", "Our DFT code, r²SCAN single point with density of states (5 atoms, 147 k-points, 1,176-point k-mesh for the density of states): 20 s on 4 vCPUs (AMD EPYC).", "Our DFT code, r²SCAN+SOC single point with density of states (5 atoms, 147 k-points, 1,176-point k-mesh for the density of states): 16 s on 16 vCPUs (AMD EPYC).", "Our DFT code, r²SCAN+SOC single point with band energies (5 atoms, 147 k-points, bands at 11 k-points): 16 s on 4 vCPUs (AMD EPYC).", "Together these used 31 vCPU-minutes."]}}